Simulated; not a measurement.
{"formula": "BaPdO2", "space_group": "Cmcm", "property": "spin–orbit splittings at the band edges", "method": {"name": "r²SCAN with spin–orbit coupling", "program": "dft", "known_error": "In our tests on 11 semiconductors with no atom heavier than tellurium, r²SCAN's split-off energies were typically 5% under the measured ones (in Carrier and Wei, arXiv:cond-mat/0403409), while its gaps are usually too narrow, and its spin splittings have had only one test against measurement (Sakano et al., arXiv:1205.3005)."}, "notes": ["The bands, and so the gap, were made self-consistent with spin–orbit coupling, with no atom moved.", "The crystal has an inversion, which with time reversal keeps every level twofold, so no band's spins are split.", "Coordinates of k are in the reciprocal axes of the conventional cell."], "caution": "The crystal's structure or ground state is in some doubt; see the notes after the results.", "structure": {"cell": {"a": 5.855, "b": 9.1, "c": 5.294}, "sites": [["Ba", "4c", 0, 0.3467, 0.25], ["Pd", "4a", 0, 0, 0], ["O", "8g", 0.2305, 0.0857, 0.25]], "relaxed_in": "r²SCAN", "starting_structure": "a calculated one from the Alexandria database"}, "values": {"r²SCAN_gap_without_the_coupling_eV": 1.03, "r²SCAN_gap_with_the_coupling_eV": 1.04, "valence_top_at": "Γ", "conduction_bottom_at": "near k = (0.5, 0.5, 0.33)", "valence_spin_splitting_meV": 0, "valence_spin_splitting_coefficient_α_eV_Å": 0, "conduction_spin_splitting_meV": 0, "conduction_spin_splitting_coefficient_α_eV_Å": 0}, "ground_state": {"method": "r²SCAN", "program": "dft", "energy_above_hull_meV_per_atom": 31, "magnetic_order": "none"}, "notes_on_the_results": {"notes": ["Without the coupling, neither edge is a threefold level that lies clear of the other bands, so no split-off energy is given.", "The remaining notes are on the crystal's structure and ground state.", "The crystal lies 31 meV per atom above another structure of this formula, one from our own calculations in space group Pnma.", "In our tests on compounds of Rh, Ir, Pd, Pt or Au with oxygen or a halogen, so narrow a gap in r²SCAN was typically 45 to 65% narrower than HSE06's, which may itself be too wide."]}, "run_times": {"this_property": ["r²SCAN+SOC single point with band energies (8 atoms, 72 k-points, with a search for the band edges over many further k-points): 10 s on 16 vCPUs (AMD EPYC)."]}}